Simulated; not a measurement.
{"formula": "Cs2NaC6N9", "space_group": "P6_3/m", "property": "dielectric response", "method": {"name": "r²SCAN perturbation theory, at 0 K", "program": "dft", "known_error": "In our tests against measurements, in r²SCAN, electronic permittivities of main-group and closed-shell compounds were typically 4% too high (65 crystals), and static ones under 20 were 4% off (85, mostly measured at room temperature)."}, "notes": ["The indices and the reflectance, at normal incidence, hold well below the gap and above the vibrations, and the polarisability is by Clausius and Mossotti's relation. A single permittivity is a mean over directions, and the single index and the reflectance follow from the mean electronic permittivity. The principal indices are listed lowest first, and the birefringence is their spread.", "Tensors have x along a and y in the plane of a and b, and a Born tensor is that of the atom at its site's listed position, with a row for each direction of the field. An element's sites are numbered in the structure's order.", "The listed frequencies are harmonic, at Γ and transverse, with each degenerate set given once. Stability away from Γ wasn't calculated.", "The remaining notes are on the crystal's structure and ground state.", "The gap in r²SCAN is typically 20 to 30% too narrow, by our tests."], "caution": "Some of these results are doubtful; see the notes after them.", "structure": {"cell": {"a": 7.01, "c": 14.721}, "sites": [["Cs", "4f", "1/3", "2/3", 0.0716], ["Na", "2b", 0, 0, 0], ["C", "12i", 0.1442, 0.3403, 0.6726], ["N", "6h", 0.357, 0.2907, 0.25], ["N", "12i", 0.13, 0.8025, 0.5984]], "relaxed_in": "r²SCAN", "starting_structure": "a calculated one from the Materials Project"}, "values": {"static_permittivity": 5.08, "electronic_permittivity": 2.52, "ionic_permittivity": 2.56, "refractive_index": 1.59, "principal_refractive_indices": [1.471, 1.471, 1.799], "birefringence": 0.328, "reflectance_below_the_gap": 0.052, "electronic_polarisability_Å3_per_formula_unit": 25.2, "static_permittivity_tensor": [[4.38, 0, 0], [0, 4.38, 0], [0, 0, 6.48]], "electronic_permittivity_tensor": [[2.16, 0, 0], [0, 2.16, 0], [0, 0, 3.24]], "born_charges_e": [{"site": "Cs", "mean": 1.4, "tensor": [[1.33, 0.02, 0], [-0.02, 1.33, 0], [0, 0, 1.53]]}, {"site": "Na", "mean": 1.27, "tensor": [[1.06, -0.06, 0], [0.06, 1.06, 0], [0, 0, 1.67]]}, {"site": "C", "mean": 1.09, "tensor": [[0.46, -0.04, -0.75], [-0.03, 0.32, 0.16], [-0.95, 0.2, 2.48]]}, {"site": "N1", "mean": -1.34, "tensor": [[-0.4, 0.13, 0], [0.11, -0.65, 0], [0, 0, -2.96]]}, {"site": "N2", "mean": -1.09, "tensor": [[-0.74, -0.06, -0.14], [-0.06, -0.76, -0.18], [-0.21, -0.28, -1.78]]}], "infrared_active_frequencies_cm-1": [63, 69, 90, 110, 122, 162, 190, 216, 230, 525, 533, 568, 667, 937, 1404, 2246, 2262], "permittivity_that_each_adds": [0.42, 0.62, 0.7, 0.01, 0.01, 0.24, 0.14, 0.16, 0.13, 0.04, 0.01, 0.0, 0.01, 0.0, 0.01, 0.07, 0.01], "other_optical_frequencies_cm-1": [19, 48, 52, 52, 55, 57, 64, 70, 78, 79, 81, 85, 94, 96, 96, 96, 118, 127, 142, 142, 149, 152, 191, 195, 204, 204, 213, 217, 249, 525, 534, 536, 537, 546, 546, 557, 557, 569, 665, 665, 667, 937, 939, 939, 1400, 1400, 1410, 2205, 2209, 2262, 2274, 2274, 2313], "highest_polar_longitudinal_frequency_cm-1": 2314}, "ground_state": {"method": "r²SCAN", "program": "dft", "energy_above_hull_meV_per_atom": 118, "magnetic_order": "none"}, "notes_on_the_results": {"notes": ["Of the 2.56 that the ions add to the mean permittivity, 0.70 comes from the vibration at 90 cm⁻¹ (kinetic energy 57% N, 22% Cs and 18% C), 0.62 from that at 69 cm⁻¹ (43% Cs, 31% N and 16% C) and 0.42 from that at 63 cm⁻¹ (55% N, 23% Cs and 21% C). The polar vibrations' mean frequency, weighted by what each adds and taken over inverse squares, is 86 cm⁻¹.", "The lowest optical vibration's kinetic energy is 67% Cs and 23% N, and the highest one's 65% C and 35% N.", "The lowest frequency is too near zero to tell whether the crystal would distort, since for such a vibration a real one under 20 cm⁻¹ can't be told from an imaginary one.", "The structure's symmetry forbids piezoelectricity."]}, "run_times": {"this_property": ["r²SCAN DFPT Γ-point phonons, permittivity and Born charges with their ground state (36 atoms, 32 k-points, further k-points of its own for the field's response): 2.6 min on 16 vCPUs (Intel Xeon)."]}}